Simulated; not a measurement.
{"formula": "C8H12Br4Se", "space_group": "P-1", "property": "Bader charges", "method": {"name": "r²SCAN+rVV10, with Bader's analysis of the density", "program": "our DFT code", "known_error": "In our tests on over 100 crystals, our DFT code's and VASP's mean charges of an element differed by 0.01 e in the median, and by about 0.3 e at most, in perchlorates, where our DFT code's match a calculation with all the electrons."}, "notes": ["Sites are numbered by element in the order of the structure's list, and are given only where an element's atoms differ by 0.05 e or more.", "A Bader charge is not an oxidation state: in a salt it's usually smaller, and in an alloy it also counts how the atoms share the space.", "Our own script averages the atoms' charges, and gives any maximum of the density on a bond between two like atoms of a non-metal or metalloid to those atoms.", "The remaining notes are on the crystal's structure and ground state.", "In a crystal of molecules, the gap in r²SCAN+rVV10 was typically 35 to 45% narrower than by G₀W₀ in our tests."], "values": {"mean_charges_e": {"C": -0.03, "H": 0.06, "Se": 0.4, "Br": -0.21}, "charges_of_unlike_sites_e": {"C1": 0.03, "C2": 0.01, "C3": -0.01, "C4": 0.02, "C5": -0.14, "C6": 0.0, "C7": -0.14, "C8": 0.0, "H1": 0.08, "H2": 0.03, "H3": 0.03, "H4": 0.02, "H5": 0.02, "H6": 0.09, "H7": 0.07, "H8": 0.04, "H9": 0.11, "H10": 0.1, "H11": 0.06, "H12": 0.05, "Br1": -0.17, "Br2": -0.16, "Br3": -0.42, "Br4": -0.1}, "mean_basin_volumes_Å3": {"C": 7.9, "H": 5.9, "Se": 25.5, "Br": 35.8}}, "structure": {"cell": {"a": 7.334, "b": 7.836, "c": 11.099, "alpha": 76.77, "beta": 83.79, "gamma": 78.89}, "sites": [["C", "2i", 0.0053, 0.1278, 0.177], ["C", "2i", 0.0884, 0.0305, 0.8247], ["C", "2i", 0.1225, 0.6924, 0.8468], ["C", "2i", 0.2247, 0.9078, 0.5699], ["C", "2i", 0.2757, 0.0418, 0.7538], ["C", "2i", 0.2948, 0.0507, 0.6148], ["C", "2i", 0.3073, 0.6714, 0.7713], ["C", "2i", 0.3109, 0.7172, 0.63], ["H", "2i", -0.0067, 0.1523, 0.7869], ["H", "2i", 0.071, 0.1062, 0.264], ["H", "2i", 0.0738, 0.9261, 0.5838], ["H", "2i", 0.1193, 0.1321, 0.1048], ["H", "2i", 0.1058, 0.0353, 0.9204], ["H", "2i", 0.1467, 0.6462, 0.9448], ["H", "2i", 0.2369, 0.6251, 0.6022], ["H", "2i", 0.2557, 0.9255, 0.4697], ["H", "2i", 0.3337, 0.1505, 0.7724], ["H", "2i", 0.3853, 0.5377, 0.8015], ["H", "2i", 0.4397, 0.0579, 0.5824], ["H", "2i", 0.4555, 0.6856, 0.5941], ["Se", "2i", 0.4648, 0.8269, 0.8151], ["Br", "2i", 0.0169, 0.4867, 0.1829], ["Br", "2i", 0.164, 0.2866, 0.5284], ["Br", "2i", 0.3533, 0.709, 0.2929], ["Br", "2i", 0.4091, 0.7742, 0.0477]], "relaxed_in": "r²SCAN+rVV10", "starting_structure": "a measured one from the Crystallography Open Database"}, "ground_state": {"method": "r²SCAN+rVV10", "program": "our DFT code", "energy_above_hull_meV_per_atom": 71, "magnetic_order": "none"}, "run_times": {"this_property": ["Our DFT code, r²SCAN+rVV10 single point with Bader charges (50 atoms, 75 k-points): 30 s on 16 vCPUs (AMD EPYC)."]}}